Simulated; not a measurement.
{"formula": "BiMgVO5", "space_group": "P2_1/c", "property": "surface energy and band edges", "of": {"face": "(1 0 -2)", "termination": "O, with BiO at 0.23 Å, O at 0.32 Å, V at 0.41 Å, Mg at 0.58 Å and O at 0.89 Å beneath it as cut"}, "method": {"name": "r²SCAN on a slab, with HSE06 for the band edges that are marked so", "program": "dft", "known_error": "In our tests on ten faces, ionisation energies were on average 0.4 eV off in HSE06 and 0.8 in r²SCAN, and up to 1.1 and 1.7 too low (MgO), and seven faces' affinities 0.3 and 0.4 eV off on average, and up to 0.9 and 1.2; the surface energy is untested."}, "notes": ["The cut breaks 3.3 Bi–O (2.42 Å), 3.3 Mg–O (2.08 Å) and 3.3 V–O (1.73 Å) bonds per nm², for the two new faces together.", "The slab is bare and stoichiometric. A learned potential (PET-OMat) chose its cut and starting positions, from which r²SCAN relaxed it, with its middle held. A reconstruction may have been missed.", "The remaining notes are on the crystal's structure and ground state.", "With spin–orbit coupling a gap in r²SCAN is usually too narrow, so it needn't be nearer the real one than the gap without."], "caution": "Some of these results are doubtful; see the notes after them.", "structure": {"cell": {"a": 5.31, "b": 11.605, "c": 7.847, "beta": 113.03}, "sites": [["Bi", "4e", 0.0656, 0.0947, 0.1796], ["Mg", "4e", 0.4491, 0.079, 0.8236], ["V", "4e", 0.1897, 0.6492, 0.9732], ["O", "4e", 0.1493, 0.1729, 0.6311], ["O", "4e", 0.2373, 0.0261, 0.9837], ["O", "4e", 0.2569, 0.5731, 0.1741], ["O", "4e", 0.2958, 0.5699, 0.8261], ["O", "4e", 0.3261, 0.7145, 0.5155]], "relaxed_in": "r²SCAN", "starting_structure": "a calculated one from the Materials Project", "slab": {"atoms": 160, "thickness_A": 18.4, "surface_cell": {"a": 10.45, "b": 11.61, "gamma": 90.0}}}, "values": {"surface_energy_J_per_m2": 0.67, "ionisation_energy_eV": 7.32, "electron_affinity_eV": 3.85, "ionisation_energy_hse06_eV": 7.84, "electron_affinity_hse06_eV": 3.44, "gap_at_face_eV": 3.47, "tensile_surface_stress_averaged_over_directions_N_per_m": 0.9, "outer_atoms_move_out_from_slab_middle_A": {"O": 1.02}}, "ground_state": {"method": "r²SCAN", "program": "dft", "energy_above_hull_meV_per_atom": 0, "magnetic_order": "none"}, "notes_on_the_results": {"notes": ["Relaxing forms new V–O bonds of 1.60 Å in place of severed ones.", "It moves O atoms by up to 2.7 Å, so the values are of a face that has rearranged, and may no longer end as it was cut.", "The values leave out spin–orbit coupling, which takes the crystal's gap from 3.47 to 3.36 eV, and can move both band edges.", "Another cut of this face gives 0.71 J/m².", "The remaining notes are on the crystal's structure and ground state.", "Learned potentials relaxed some other structures of this formula and put them higher, and DFT didn't calculate them, so one may still be lower.", "The ground state's band edges weren't searched for again with spin–orbit coupling, so its gap with that may be too wide.", "Without spin–orbit coupling, a wide gap in r²SCAN of an oxide of Bi is typically within about 10% of the measured edge of absorption."]}, "run_times": {"this_property": ["The learned potential PET-OMat, first guess at the structure, which DFT may not use (32 atoms): 9 s on 4 vCPUs (AMD EPYC).", "The learned potential PET-OMat, screening and relaxations of candidate slabs, 3 runs (at most 128 atoms): from 82 s (1 face) to 20 min (15 faces) on 16 vCPUs, summing to 24 min.", "r²SCAN relaxation in a fixed cell, 8 runs (cell with vacuum): from 25 s (64 atoms, 12 k-points, 6 steps) to 2.8 min (160 atoms, 4 k-points, 7 steps) on 16 vCPUs, summing to 10 min.", "r²SCAN single point, 10 runs (cell with vacuum): from 21 s (96 atoms, 4 k-points) to 97 s (128 atoms, 6 k-points) on 16 vCPUs, summing to 9.0 min.", "r²SCAN single point, 5 runs (32 atoms): from 28 s (6 k-points, cell with vacuum) to 43 s (12 k-points, cell with vacuum) on 4 vCPUs (Intel Xeon), summing to 2.9 min.", "r²SCAN single point with band energies, 4 runs (cell with vacuum): from 70 s (64 atoms, 12 k-points, bands at 29 k-points) to 4.1 min (160 atoms, 4 k-points, bands at 12 k-points) on 16 vCPUs, summing to 8.6 min.", "r²SCAN single point with band energies, 2 runs (32 atoms, bands at 1 k-point): 18 s (12 k-points) and 25 s (24 k-points) on 4 vCPUs (Intel Xeon).", "HSE06 single point with band energies (32 atoms, 12 k-points, bands at 5 k-points): 41 s on 16 vCPUs (AMD EPYC).", "HSE06 single point, 4 runs (cell with vacuum): from 2.3 min (32 atoms, 6 k-points) to 7.1 min (96 atoms, 4 k-points) on 16 vCPUs (Intel Xeon), summing to 20 min.", "Together these used 20 vCPU-hours.", "These runs were for 4 cuts of its faces together."]}}